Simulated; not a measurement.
{"formula": "InGeAsS", "space_group": "P3m1", "property": "relaxed structure and formation energy", "method": {"name": "r²SCAN+rVV10", "program": "dft", "known_error": "On layered crystals in our tests, it missed measured formation enthalpies by 0.08 eV per atom and volumes by 1.9% on average. Its competing phases and elements may have used one too. Put on one zero, their energies agreed within 0.13 meV per atom in nine of ten, but about one magnetic run in fifty ended in another state."}, "notes": ["The hull is built from a list of measured and predicted phases of these elements, in the same method. Most of those were relaxed by a learned potential and then loosely by DFT, which in a few left the potential's cell as it was.", "Our list of phases has no other structure of this formula, so none was compared."], "caution": "Some of these results are doubtful; see the notes after them.", "structure": {"cell": {"a": 3.823, "c": 7.975}, "sites": [["In", "1a", 0, 0, 0], ["Ge", "1a", 0, 0, 0.329], ["As", "1b", "1/3", "2/3", 0.468], ["S", "1c", "2/3", "1/3", 0.8502]], "relaxed_in": "r²SCAN+rVV10", "before_relaxation": {"source": "a calculated one from the Alexandria database", "space_group": "P3m1", "cell": {"a": 3.873, "c": 8.659}, "sites": [["In", "1a", 0, 0, 0], ["Ge", "1a", 0, 0, 0.3073], ["As", "1b", "1/3", "2/3", 0.438], ["S", "1c", "2/3", "1/3", 0.8616]]}}, "values": {"formation_energy_eV_per_atom": -0.344, "energy_above_hull_meV_per_atom": 56, "cohesive_energy_eV_per_atom": 3.56, "band_gap_eV": 0.83, "gap_is_direct": false, "least_direct_gap_eV": 0.91, "density_g_per_cm3": 4.84, "volume_Å3_per_atom": 25.23, "magnetic_order": "none", "dimensions_of_bonding": 2, "is_polar": true, "nearest_neighbours_Å": {"Ge–As": 2.47, "In–S": 2.51}, "neighbours": {"In": "3 S at 2.51 Å and 1 Ge at 2.62 Å [InS₃Ge tetrahedron, angles 99 to 118°]", "Ge": "3 As at 2.47 Å and 1 In at 2.62 Å [GeAs₃, with angles of 101°]", "As": "3 Ge at 2.47 Å", "S": "3 In at 2.51 Å"}, "shortest_distances_of_other_pairs_Å": {"In–In": 3.82, "Ge–Ge": 3.82}, "lowest_mixture_of_other_formulas": [{"formula": "In2S3", "space_group": "I4_1/amd", "share_of_atoms": 0.417, "formation_energy_eV_per_atom": -0.772, "structure_is_from": "the Materials Project"}, {"formula": "GeAs", "space_group": "C2/m", "share_of_atoms": 0.333, "formation_energy_eV_per_atom": -0.056, "structure_is_from": "the Materials Project"}, {"formula": "InAs", "space_group": "F-43m", "share_of_atoms": 0.167, "formation_energy_eV_per_atom": -0.36, "structure_is_from": "the Materials Project"}, {"formula": "Ge", "share_of_atoms": 0.083}], "energy_above_that_mixture_meV_per_atom": 56}, "notes_on_the_results": {"notes": ["DFT reaches this structure both by itself and after a learned potential has taken the relaxation's first steps. No distortion of lower symmetry was looked for, except any that an order of spins or orbitals brings, so the crystal may be unstable against one.", "Through its 3 S, In shares corners with 6 In (In–S–In 99°). Through its 3 As, Ge shares corners with 6 Ge (Ge–As–Ge 101°).", "The strongest bonds, judged by their lengths, form layers, and the shortest contact between those is As–S at 3.76 Å.", "The formation energy is relative to fcc In, diamond Ge, grey As and orthorhombic S₈.", "No moments survive from a start with parallel spins.", "The band gap is indirect, from a point near k = (0.04, 0.04, 0.5) to A. At their nearest, the two edges' k-points lie 0.14 Å⁻¹ apart. The least direct gap lies at A. Here k is in the reciprocal axes of the conventional cell.", "At its size, the gap in r²SCAN+rVV10 is typically 20 to 40% too narrow, by our tests, and can be under half the real one."]}, "run_times": {"relaxation_and_ground_state": ["The learned potential PET-MAD, first guess at the structure, which DFT may not use (4 atoms): 11 s on 4 vCPUs (AMD EPYC).", "r²SCAN+rVV10 single point, 2 runs (4 atoms, 108 k-points, spin-polarised): 8 to 9 s each on 4 vCPUs (AMD EPYC).", "r²SCAN+rVV10 relaxation, 4 runs (4 atoms): from 6 s (75 k-points, 2 steps) to 20 s (450 k-points, 7 steps) on 4 vCPUs (AMD EPYC), summing to 48 s.", "r²SCAN+rVV10 single point with band energies, 3 runs (4 atoms, 243 k-points): from 8 s (bands at 6 k-points) to 13 s (bands at 154 k-points) on 4 vCPUs (AMD EPYC), summing to 31 s.", "Together these used 7.1 vCPU-minutes."]}}